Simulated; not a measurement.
{"formula": "Nb2NiRh2", "space_group": "C2/m", "property": "relaxed structure and formation energy", "method": {"name": "r²SCAN", "program": "dft", "known_error": "On alloys and other crystals with few anions or none in our tests, it missed measured formation enthalpies by 0.05 eV per atom and volumes by 1.5% on average. Its competing phases and elements may have used any of our builds. Put on one zero, their energies agreed within 0.13 meV per atom in nine of ten, but about one magnetic run in fifty ended in another state."}, "notes": ["A learned potential took the relaxation's first steps, and DFT finished it. No distortion of lower symmetry was looked for, except any that an order of spins or orbitals brings, so the crystal may be unstable against one.", "The hull is built from a list of measured and predicted phases of these elements, in the same method. Most of those were relaxed by a learned potential and then loosely by DFT, which in a few left the potential's cell as it was.", "In our tests the cohesive energies of 22 transition metals missed by 0.4 eV per atom on average, and a compound carries its elements' errors in proportion.", "The states at the Fermi level are averaged over about 0.1 eV.", "The formation energy is relative to bcc Nb, ferromagnetic fcc Ni and fcc Rh.", "Our list of phases has no other structure of this formula, so none was compared."], "values": {"formation_energy_eV_per_atom": -0.342, "energy_above_hull_meV_per_atom": 81, "cohesive_energy_eV_per_atom": 6.02, "band_gap_eV": 0.0, "states_at_fermi_level_per_eV_per_atom": 0.85, "unenhanced_sommerfeld_coefficient_mJ_per_K2_per_mol_of_atoms": 2.01, "density_g_per_cm3": 10.12, "volume_Å3_per_atom": 14.78, "magnetic_order": "none", "dimensions_of_bonding": 3, "is_polar": false, "nearest_neighbours_Å": {"Nb–Rh": 2.62, "Nb–Ni": 2.64}, "neighbours": {"Nb": "6 Rh at 2.62 to 2.86 Å, 3 Ni (2 at 2.64 and 1 at 3.00 Å) and 3 Nb (1 at 2.83 and 2 at 2.91 Å) [cuboctahedron]", "Ni": "6 Nb (4 at 2.64 and 2 at 3.00 Å) and 6 Rh (4 at 2.73 and 2 at 2.74 Å) [cuboctahedron]", "Rh": "6 Nb at 2.62 to 2.86 Å, 3 Ni (2 at 2.73 and 1 at 2.74 Å) and 3 Rh (2 at 2.80 and 1 at 2.82 Å) [cuboctahedron]"}, "shortest_distances_of_other_pairs_Å": {"Ni–Ni": 3.88}, "lowest_mixture_of_other_formulas": [{"formula": "NbRh", "space_group": "P4/mmm", "share_of_atoms": 0.6, "formation_energy_eV_per_atom": -0.452, "structure_is_from": "the Materials Project"}, {"formula": "NbNi3", "space_group": "Pmmn", "share_of_atoms": 0.267, "formation_energy_eV_per_atom": -0.281, "structure_is_from": "the Materials Project"}, {"formula": "NbRh3", "space_group": "P6_3/mmc", "share_of_atoms": 0.133, "formation_energy_eV_per_atom": -0.582, "structure_is_from": "the Materials Project"}], "energy_above_that_mixture_meV_per_atom": 81}, "structure": {"cell": {"a": 8.564, "b": 3.877, "c": 6.121, "beta": 133.35}, "sites": [["Nb", "4i", 0.4224, 0, 0.6425], ["Ni", "2a", 0, 0, 0], ["Rh", "4i", 0.2027, 0, 0.7971]], "relaxed_in": "r²SCAN", "before_relaxation": {"source": "a calculated one from the Alexandria database", "space_group": "C2/m", "cell": {"a": 8.668, "b": 3.911, "c": 6.179, "beta": 133.43}, "sites": [["Nb", "4i", 0.4212, 0, 0.6404], ["Ni", "2a", 0, 0, 0], ["Rh", "4i", 0.2019, 0, 0.7964]]}}, "notes_on_the_results": {"notes": ["No lower state came from starting with parallel or opposed spins."]}, "run_times": {"relaxation_and_ground_state": ["The learned potential PET-OMat, first guess at the structure, which DFT may not use (5 atoms): 7 s on 4 vCPUs (AMD EPYC).", "r²SCAN single point, 12 runs (5 atoms): from 12 s (135 k-points, spin-polarised) to 41 s (486 k-points, spin-polarised, light settings) on 4 vCPUs (Intel Xeon), summing to 4.7 min.", "r²SCAN single point, 5 runs (10 atoms, spin-polarised, light settings): from 10 s to 29 s (both of those: 240 k-points) on 16 vCPUs (Intel Xeon), summing to 97 s.", "r²SCAN relaxation (5 atoms, 500 k-points, 6 steps): 12 s on 16 vCPUs (Intel Xeon).", "r²SCAN single point with band energies (5 atoms, 640 k-points, bands at 807 k-points): 11 s on 16 vCPUs (Intel Xeon).", "Together these used 51 vCPU-minutes."]}}